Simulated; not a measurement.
{"formula": "AgCu3F7", "space_group": "P-1", "property": "lattice thermal conductivity", "of": {"temperature_K": 300}, "method": {"name": "the phonons' Boltzmann equation with three-phonon, four-phonon and isotope scattering but none by spins, and wave-like tunnelling between branches, on forces from r²SCAN", "program": "The DFT code, phono3py 4.13 and FourPhonon 1.3, with our own scripts for the force constants", "known_error": "In our tests near 300 K, some in PBEsol, crystals that were too anharmonic for this method or had imaginary modes came out at 0.3 to 4 times the measured value."}, "notes": ["The crystal is taken as perfectly ordered, and any mixing of its elements on one kind of site, as in a solid solution, would usually lower the conductivity, and greatly if their masses differ widely.", "The forces are those of the antiferromagnetic state that was calculated, at 0 K. Heat that the spins carry is left out, and so is their scattering of phonons. That scattering would lower the lattice's part, above all where the spins are disordered. In our test at 300 K, MnF₂, MnO and MnTe, and NiO and Fe₂O₃ with a U, came out at 0.7 to 1.4 times their measured conductivities, but Cr₂O₃ at 3.4 times.", "An element's sites are numbered in the order in which the structure lists them.", "Wavevectors q are in the reciprocal axes of the conventional cell.", "The remaining notes are on the crystal's structure and ground state.", "r²SCAN can choose the wrong magnetic order, or give one to a crystal that really has none."], "caution": "Some of these results are doubtful; see the notes after them.", "structure": {"cell": {"a": 5.299, "b": 5.318, "c": 5.569, "alpha": 70.73, "beta": 70.38, "gamma": 82.45}, "sites": [["Ag", "1a", 0, 0, 0], ["Cu", "1e", 0.5, 0.5, 0], ["Cu", "2i", 0.3178, 0.7686, 0.4543], ["F", "1b", 0, 0, 0.5], ["F", "2i", 0.1999, 0.6168, 0.2454], ["F", "2i", 0.3347, 0.3375, 0.7391], ["F", "2i", 0.4353, 0.816, 0.7308]], "relaxed_in": "r²SCAN", "starting_structure": "a calculated one from the Alexandria database"}, "values": {"conductivity_W_per_m_K": null}, "ground_state": {"method": "r²SCAN", "program": "dft", "energy_above_hull_meV_per_atom": 77, "magnetic_order": "antiferromagnetic"}, "notes_on_the_results": {"notes": ["The conductivity isn't settled, since at 300 K the calculated widths of its phonons are on average 14.8% of their frequencies, and we trust this perturbation theory only up to 8%. Without four-phonon scattering, whose calculated rates are unsure once they are so high, the mean width would be 9.8%. The fitted force constants give no imaginary phonon.", "The solution itself came to 1.04 W/(m K), as a mean over directions. That and the figures below may be far off, and count as no values. In our tests, crystals that were too anharmonic mostly came out at 0.4 to 0.9 times their measured conductivities, but CuI at 4 times. The force constants were fitted to the forces in 70 randomly displaced supercells, with Born charges found by perturbation theory with PBEsol+U, on the crystal as relaxed in that, with a U of 7 eV on Cu.", "By direction, the solution came to 1.02 W/(m K) along a, 0.94 along b and 1.08 along c, and its principal values are 0.63, 1.10 and 1.41. The lowest lies 39° from b.", "The heat capacity is 2.85 MJ/(m³ K). In displacements as large as classical thermal motion's, the cubic forces are 23% of the harmonic ones. The strongest bonds set that figure, which says little of a loosely held atom. Over all the modes, most of which carry little heat, the phonons' widths are on average 14.8% of their frequencies, and would be 9.8% without four-phonon scattering. Four-phonon collisions make 29% of the scattering of those that carry the heat.", "Half of the heat is carried by phonons below 38 cm⁻¹, and nine tenths below 313, in a spectrum that reaches 520. Half is carried by free paths of over 3.5 nm, in modes that hold 0.76% of the heat capacity. Half is carried by phonons that are faster than 2.0 km/s, and half by those that live longer than 1.7 ps. These medians follow whichever modes still carry the heat, so more scattering can raise them. Those figures are of the mean over directions. In the worst one, half of the heat is carried by modes that hold 0.64% of the heat capacity, and the carriers' velocities have a median component that way of 1.2 km/s, and their lifetimes a median of 1.4 ps. In the best, those are 0.28%, 1.7 km/s and 2.3 ps.", "By frequency, in steps of 50 cm⁻¹ from zero, the shares of the heat are 56, 13, 5, 7, 5, 4, 5 and 1%, with 4% above 400. By branch, counted from the lowest at each wavevector, the first 6 carry 24, 21, 15, 3, 4 and 1%, and the other 27 together 32%.", "These are the 8 modes with the largest shares of the heat on this mesh of 891 wavevectors, each with its number of equivalent wavevectors, its frequency, speed and lifetime, and their joint share: branch 1 at q = (1/11, 0, 0), ×2, 13 cm⁻¹, 2.7 km/s, 39 ps, 5.0%; branch 3 at q = (1/11, 0, 0), ×2, 28 cm⁻¹, 4.9 km/s, 8.4 ps, 3.7%; branch 2 at q = (0, 0, 1/9), ×2, 19 cm⁻¹, 2.6 km/s, 22 ps, 3.2%; branch 2 at q = (1/11, 1/9, 1/9), ×2, 21 cm⁻¹, 3.1 km/s, 9.7 ps, 2.0%; branch 3 at q = (1/11, 0, 1/9), ×2, 36 cm⁻¹, 4.5 km/s, 4.2 ps, 1.8%; branch 1 at q = (0, 0, 1/9), ×2, 13 cm⁻¹, 2.2 km/s, 16 ps, 1.6%; branch 2 at q = (1/11, 0, 0), ×2, 13 cm⁻¹, 2.2 km/s, 18 ps, 1.6%; branch 3 at q = (0, 1/9, 0), ×2, 33 cm⁻¹, 4.7 km/s, 2.7 ps, 1.4%. The modes nearest Γ also stand for the longer waves that the mesh misses, so their shares, and those of the lowest frequencies, depend on the mesh. The four-phonon rates are sampled at random, so the lifetime and share of a mode that is scattered mostly that way can be far off.", "It would be 27% higher without four-phonon scattering, the same with one isotope of each element, and the same by relaxation times, which treat every collision as resisting the flow. Tunnelling between modes gives 46% of it, or 0.49 W/(m K), which is left out of the shares of the heat above. Our own correction for the longest sound waves, which phono3py's mesh samples poorly, gives 8% of the conductivity. In grains of 100 nm, whose walls scatter every phonon, it is 0.97 W/(m K), or 93% as much. That includes 0.49 W/(m K) of tunnelling, which was calculated again with the walls' scattering added to the modes' widths. Of the heat in those grains, tunnelling aside, half is carried below 49 cm⁻¹ and nine tenths below 322, and the lowest three branches carry 54%. With tunnelling, the conductivity within such a grain is 0.94 W/(m K) along a, 0.89 along b and 1.02 along c. Tunnelling isn't calculated again for the mean values without four-phonon scattering and with one isotope of each element, but is held at 0.49 W/(m K).", "By the fitted force constants, the lowest optical mode at Γ is 58 cm⁻¹, with 73% of its kinetic energy on Ag, 15% on Cu (11% on Cu2) and 12% on F; and the lowest mode of the waves that double the cell, at q = (1/2, 0, 0), is 31 cm⁻¹, with 52% of its kinetic energy on Cu (52% on Cu2) and 39% on Ag. Under 40 cm⁻¹ the fit can be off by tens of cm⁻¹, and can hide a weak instability. A mode can be low because its atoms are heavy, so these shares needn't show which atom is held most loosely.", "At 300 K its phonons are strongly damped. Heat then also shifts their frequencies, which is left out, and can change the value by a third or more.", "A separate calculation of its harmonic spectrum, by frozen waves, found no imaginary mode at its own wavevectors.", "The remaining notes are on the crystal's structure and ground state.", "The crystal's relaxation began in space group C2/m with 11 atoms in the primitive cell, and didn't keep that symmetry.", "Without a U, the gap in r²SCAN of a compound with moments on an open d shell can be several times too narrow."]}, "run_times": {"this_property": ["Drawing of randomly displaced supercells: 3 s on 4 vCPUs (Intel Xeon).", "r²SCAN single point, 74 runs (spin-polarised): from 17 s (66 atoms, 2×2×2 k-mesh) to 6.7 min (110 atoms, 18 k-points) on 16 vCPUs, summing to 71 min.", "PBEsol+U single point, 4 runs (22 atoms, spin-polarised): from 14 s (24 k-points, light settings) to 24 s (40 k-points) on 4 vCPUs (Intel Xeon), summing to 74 s.", "PBEsol+U search for the lowest filling of the orbitals, 2 runs (22 atoms, 12 k-points, spin-polarised, light settings): 11 to 69 s each on 4 vCPUs (Intel Xeon).", "PBEsol+U relaxation, 3 runs (22 atoms, spin-polarised): from 14 s (40 k-points, 2 steps) to 35 s (144 k-points, 2 steps) on 16 vCPUs (AMD EPYC), summing to 78 s.", "PBEsol+U single point with band energies, 2 runs (22 atoms, 144 k-points, spin-polarised): 33 s (bands at 51 k-points) and 40 s (bands at 101 k-points) on 16 vCPUs.", "PBEsol+U DFPT permittivity and Born charges with their ground state (22 atoms, 100 k-points, further k-points of its own for the field's response, spin-polarised): 2.2 min on 16 vCPUs (AMD EPYC).", "phono3py and FourPhonon, phonon Boltzmann transport with three-phonon scattering and randomly sampled four-phonon processes, after a fit of force constants to given forces (11 atoms, 891 three-phonon q-points): 8.3 min on 16 vCPUs (AMD EPYC).", "Together these used 23 vCPU-hours."]}}